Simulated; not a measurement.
{"formula": "BaAgInSe3", "space_group": "P2_1/m", "property": "effective masses", "method": {"name": "r²SCAN+rVV10 without spin–orbit coupling or phonons, as the bare bands' conductivity masses, averaged over each edge's carriers at 300 K", "program": "The DFT code and BoltzTraP2 26.3.1", "known_error": "In our tests against HSE06 with spin–orbit coupling, r²SCAN's mean masses were 8% off for the electrons of 12 semiconductors and 13% off for the holes of nine, which were mostly too light."}, "notes": ["A carrier's mass is the harmonic mean over directions.", "The distance to the next band is the least at one k-point, among the states within 0.1 eV of the edge.", "Spin–orbit coupling on its heavy atoms can change the masses markedly.", "The remaining notes are on the crystal's structure and ground state.", "r²SCAN+rVV10 puts Cu's and Ag's filled d levels too high, so such a compound's gap is typically 0.6 to 1.1 eV too narrow, and can close."], "values": {"electron_mass_mₑ": 0.19, "electron_masses_by_direction_mₑ": {"along b": 0.17, "at 13° from c": 0.2, "at 13° from the normal to the bc plane": 0.21}, "electron_density_of_states_mass_mₑ": 0.18, "effective_density_of_conduction_states_at_300_K_per_cm3": 1.9e+18, "conduction_bottom_at": "Γ", "distance_to_the_next_conduction_band_eV": 0.38, "hole_mass_mₑ": 0.9, "hole_masses_by_direction_mₑ": {"along b": 0.35, "at 6° from a": 2.4, "at 6° from the normal to the ab plane": 14}, "hole_density_of_states_mass_mₑ": 1.6, "effective_density_of_valence_states_at_300_K_per_cm3": 5.2e+19, "valence_top_at": "Γ", "distance_to_the_next_valence_band_eV": 0.31}, "structure": {"cell": {"a": 8.337, "b": 4.254, "c": 9.335, "beta": 105.49}, "sites": [["Ag", "2e", 0.0753, 0.25, 0.086], ["Ba", "2e", 0.2097, 0.25, 0.7594], ["In", "2e", 0.6761, 0.25, 0.6462], ["Se", "2e", 0.1059, 0.25, 0.3762], ["Se", "2e", 0.5517, 0.25, 0.3511], ["Se", "2e", 0.7353, 0.25, 0.951]], "relaxed_in": "r²SCAN+rVV10", "starting_structure": "a calculated one from the Open Quantum Materials Database"}, "ground_state": {"method": "r²SCAN+rVV10", "program": "dft", "energy_above_hull_meV_per_atom": 53, "magnetic_order": "none"}, "run_times": {"this_property": ["r²SCAN+rVV10 single point with band energies, 6 runs (12 atoms, 72 k-points): from 9 s (bands at 50 k-points) to 24 s (bands at 320 k-points) on 16 vCPUs (AMD EPYC), summing to 1.8 min.", "BoltzTraP2, band interpolation and Boltzmann transport (12 atoms, 4 bands, 684 irreducible k-points): 19 s on 4 vCPUs (AMD EPYC).", "Together these used 29 vCPU-minutes."]}}